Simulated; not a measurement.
{"formula": "La2Pt6GaSi", "space_group": "Pmmn", "property": "plasma frequency and Fermi velocity", "method": {"name": "r²SCAN", "program": "The DFT code and BoltzTraP2 26.3.1", "known_error": "In our tests on 28 metals, its plasma frequencies missed the measured ones by 13% in the median and were mostly too high, most of all in the magnets Fe and FeSn, at 1.7 and 2.6 times the measured."}, "notes": ["BoltzTraP2 interpolated the bands from 4488 irreducible k-points. The sums over the Fermi surface are at 300 K, without spin–orbit coupling. The plasma frequency is Drude's, unscreened. All electrons are taken to have one mean free path λ, which isn't calculated. Correlations that make electrons heavier are left out."], "values": {"plasma_frequency_eV": 3.51, "rms_fermi_velocity_1e5_m_per_s": 4.48, "resistivity_times_mean_free_path_1e-16_ohm_m2": 19.5, "lowest_plasma_frequency_eV": 3.16, "highest_plasma_frequency_eV": 3.68, "resistivity_times_mean_free_path_along_best_axis_1e-16_ohm_m2": 17.8, "resistivity_times_mean_free_path_along_worst_axis_1e-16_ohm_m2": 22.1}, "structure": {"origin_choice": 2, "cell": {"a": 5.557, "b": 8.691, "c": 8.251}, "sites": [["La", "4e", 0.25, 0.5049, 0.224], ["Pt", "4e", 0.25, 0.5009, 0.6087], ["Pt", "4f", 0, 0.25, 0.0204], ["Pt", "4f", 0.0016, 0.25, 0.502], ["Ga", "2a", 0.25, 0.25, 0.7679], ["Si", "2b", 0.25, 0.75, 0.7443]], "relaxed_in": "r²SCAN", "starting_structure": "a calculated one from the Alexandria database"}, "ground_state": {"method": "r²SCAN", "program": "dft", "energy_above_hull_meV_per_atom": 28, "magnetic_order": "none"}, "notes_on_the_results": {"notes": ["The plasma frequency is 3.68 eV along c, 3.65 along a and 3.16 along b, with a root mean square of 3.51. On their own k-mesh, these sums have 0.47 states per eV and atom at the Fermi level.", "The resistivity times λ is 17.8 × 10⁻¹⁶ Ω m² along a, 19.1 along c and 22.1 along b, with a harmonic mean of 19.5."]}, "run_times": {"this_property": ["r²SCAN single point with band energies, 21 runs (20 atoms, 120 k-points): from 26 s (bands at 324 k-points) to 2.8 min (bands at 561 k-points) on 16 vCPUs, summing to 28 min.", "BoltzTraP2, band interpolation and Boltzmann transport, 5 runs (20 atoms, 10 bands): from 4 s (48 irreducible k-points) to 15 s (1,632 irreducible k-points) on 4 vCPUs (Intel Xeon), summing to 34 s.", "BoltzTraP2, band interpolation and Boltzmann transport (20 atoms, 10 bands, 4,488 irreducible k-points): 79 s on 32 vCPUs (AMD EPYC).", "Together these used 8.2 vCPU-hours."]}}